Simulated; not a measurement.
{"title": "Sb₂(g) → Sb₂*, on InP(110)", "sort": "adsorption of a growth species", "process": "epitaxy on InP from the vapour, or its doping, pretreatment or contamination", "equation": "Sb₂(g) → Sb₂*", "surface": "InP(110): unreconstructed, and the face of cleavage rather than the usual one of growth. It is clean. In the equation, * marks a group on the surface.", "molecules": ["diantimony"], "series": [{"series": "adsorption of a growth species, as the reaction changes (crystal: InP; face: (110); cover: none)", "what_changes": "the reaction", "here": "Sb₂(g) → Sb₂*"}, {"series": "adsorption of a growth species, as the face changes (reaction: Sb₂(g) → Sb₂*; crystal: InP; cover: none)", "what_changes": "the face", "here": "(110)"}, {"series": "adsorption of a growth species, as the crystal changes (reaction: Sb₂(g) → Sb₂*; face: (110); cover: none)", "what_changes": "the crystal", "here": "InP"}], "method": {"slab": "The slab has 5 atomic layers, and was built at the bulk's r²SCAN+rVV10 lattice constants. Its lowest layer is held, as is the underside's ending of H. The top's reconstruction and cover were chosen, and weren't tested against others. For this record DFT relaxed all but the 24 held atoms of the slab's 72 (In₃₀P₃₀H₁₂), in a periodic cell of 12.49 by 11.77 Å at 90° (1.47 nm²) that is 25 Å high.", "dft": "Plane-wave PAW DFT in our DFT code, with a cutoff of 510 eV (around which the plane waves fade out), a 2×2 mesh of k-points shifted from Γ by 0.5 and 0.5 of a step, Gaussian smearing of 0.02 eV and a dipole correction. Each gas is one molecule in a box, at the same cutoff. Structures were converged on r²SCAN+rVV10's own forces, to 0.03 eV/Å unless a doubt says otherwise, by our optimiser, in which a learned potential only chooses the next point. Each energy is then a single point with a search for lower electronic states, magnetic ones included. The values in HSE06-D3(BJ), rev-vdW-DF2, RPBE and ωB97M-V are such single points on r²SCAN+rVV10's structures, and not those methods' own minima or saddles. RPBE has no dispersion term, so can put a state that dispersion binds, as it does a large adsorbed molecule, far too high.", "search": "Where a state's sites or forms were searched, that was done with the potential PET-MAD (PET-MAD-S 1.6, learned from r²SCAN without spin), with D3(BJ) added. DFT relaxed the lowest few, and its lowest is given, passing over any that were seen to have split or swapped atoms. A lower form may exist. The potential also began with the molecule inside the surface's bonds, and from the forms that like molecules took on like faces."}, "known_errors": ["This sort of step hasn't been checked against measurements. Where 17 of our saddles' energies from the gas were set against experiments, mostly for small molecules on silicon and metals, r²SCAN+rVV10 was off by 0.38 eV on average (70% of their mean size), and too low in 16. On the same structures the error was 0.30 eV (55%) in rev-vdW-DF2, 0.28 eV (51%) in RPBE.", "On our structures, mostly of non-metals, VASP's single points repeated 133 of r²SCAN+rVV10's barriers to 0.008 eV on average (1% of their mean size), and 159 reaction energies to 0.012 eV (1%). A finer k-mesh moved such values by under 0.01 eV on average (under 1%), and by 0.17 eV at most.", "Energies are electronic ones, extrapolated to no smearing, with no zero-point, thermal or entropy terms and no spin–orbit coupling. They hold for this slab and coverage, and the slab's size wasn't varied for this case."], "doubts": ["Some of these results are doubtful; see the notes after them."], "values": [{"quantity": "adsorption energy", "definition": "The energy with the molecule in the lowest place that was found, less that of the surface and the molecule apart, so it's negative where it binds. No path from the gas was calculated.", "eV": {"r²SCAN+rVV10": -2.11, "HSE06-D3(BJ)": -2.53, "rev-vdW-DF2": -1.95, "RPBE": -1.2, "ωB97M-V": -1.98}, "agreement": "The slab's 4 methods with dispersion agree on the sign, and span 0.58 eV, or 27% of r²SCAN+rVV10's value. RPBE, without dispersion, has the same sign as r²SCAN+rVV10."}], "notes": ["In ωB97M-V the atoms' moments differ much from r²SCAN+rVV10's in the state “Sb₂ in the gas”."], "states": {"about": "All of these are r²SCAN+rVV10's, unless a key names another method. An atom's number is its place in the cell, and a bonded neighbour is any atom within about 1.3 times the sum of the covalent radii, which at a saddle can be a mere contact. A slab's gap and edges are those of the whole thin slab at its k-points, surface states and underside included, so they aren't the material's own. Those points omit Γ, so they can overstate even the slab's gap, and serve only to compare states. Where a molecule has no bound empty level, its LUMO is a state of its box. The dipole is the whole cell's, and is positive where its positive end is on top.", "each": [{"state": "the surface", "formula": "In₃₀P₃₀H₁₂", "forms_relaxed_by_dft": 1, "gap_eV": {"r²SCAN+rVV10": 1.96, "HSE06-D3(BJ)": 2.37}, "band_edges_from_the_vacuum_eV": {"r²SCAN+rVV10": {"highest_filled": -5.62, "lowest_empty": -3.66}, "HSE06-D3(BJ)": {"highest_filled": -5.82, "lowest_empty": -3.45}}, "dipole_e_Å": -0.02}, {"state": "Sb₂ in the gas", "formula": "Sb₂", "bonded_neighbours_Å": {"Sb1": "Sb2 2.48", "Sb2": "Sb1 2.48"}, "bader_charges_e": {"Sb1": 0.0, "Sb2": 0.0}, "homo_lumo_gap_eV": {"r²SCAN+rVV10": 2.58, "HSE06-D3(BJ)": 3.0}}, {"state": "Sb₂ on the surface", "formula": "In₃₀Sb₂P₃₀H₁₂", "forms_relaxed_by_dft": 10, "bonded_neighbours_Å": {"Sb73": "P4 2.56, Sb74 2.84, In16 2.89, In8 3.47", "Sb74": "P5 2.63, Sb73 2.84, In2 3.00"}, "bader_charges_e": {"Sb73": 0.01, "Sb74": 0.07}, "gap_eV": {"r²SCAN+rVV10": 1.56, "HSE06-D3(BJ)": 1.94}, "band_edges_from_the_vacuum_eV": {"r²SCAN+rVV10": {"highest_filled": -5.51, "lowest_empty": -3.95}, "HSE06-D3(BJ)": {"highest_filled": -5.69, "lowest_empty": -3.74}}, "dipole_e_Å": -0.02, "positions_Å": "In2 4.34 -0.01 15.68; P4 1.99 5.53 17.14; P5 5.91 4.21 15.70; In8 3.90 5.84 15.55; In16 2.17 2.75 13.70; Sb73 2.13 3.04 16.57; Sb74 4.81 2.46 17.33"}]}, "notes_on_the_results": {"doubts": ["With the molecule on it, the slab's own P4–In16 parted, so the adsorption energy includes that opening."]}, "run_times": ["relaxations with the learned potential PET-MAD and D3(BJ), 3 runs (74 atoms): 48 to 113 s each on 8 vCPUs (AMD EPYC, Intel Xeon).", "r²SCAN+rVV10 relaxation in our DFT code, with the learned potential PET-MAD choosing the steps, 11 runs (72 to 74 atoms): 49 to 325 s each on 16 vCPUs (AMD EPYC, Intel Xeon).", "r²SCAN+rVV10 single point in our DFT code, with a search for lower electronic states, 11 runs (72 to 74 atoms): 83 to 772 s each on 16 vCPUs (AMD EPYC, Intel Xeon).", "rev-vdW-DF2 single point in our DFT code, with a search for lower electronic states, 2 runs (72 to 74 atoms): 91 to 152 s each on 16 vCPUs (AMD EPYC, Intel Xeon 6975P-C).", "RPBE single point in our DFT code, with a search for lower electronic states, 2 runs (72 to 74 atoms): 45 to 102 s each on 16 vCPUs (AMD EPYC, AMD EPYC 9755).", "HSE06-D3(BJ) single point in our DFT code, with a search for lower electronic states (72 atoms): 1,058 s on 16 vCPUs (AMD EPYC 9755).", "ωB97M-V single point in our DFT code, with a search for lower electronic states (72 atoms): 3,164 s on 16 vCPUs (Intel Xeon 6975P-C).", "r²SCAN+rVV10 relaxation of a molecule in our DFT code, with the learned potential PET-MAD choosing the steps (2 atoms): 13 s on 8 vCPUs (AMD EPYC).", "r²SCAN+rVV10 single point of a molecule in our DFT code, with a search for lower electronic states (2 atoms): 21 s on 8 vCPUs (AMD EPYC).", "rev-vdW-DF2 single point of a molecule in our DFT code, with a search for lower electronic states (2 atoms): 13 s on 8 vCPUs (AMD EPYC).", "RPBE single point of a molecule in our DFT code, with a search for lower electronic states (2 atoms): 8 s on 8 vCPUs (AMD EPYC).", "HSE06-D3(BJ) single point of a molecule in our DFT code, with a search for lower electronic states (2 atoms): 14 s on 8 vCPUs (AMD EPYC).", "ωB97M-V single point of a molecule in our DFT code, with a search for lower electronic states (2 atoms): 98 s on 8 vCPUs (AMD EPYC).", "HSE06-D3(BJ) single point in our DFT code, with a search for lower electronic states (74 atoms): 20 s on one H100.", "ωB97M-V single point in our DFT code, with a search for lower electronic states (74 atoms): 58 s on one H100."]}